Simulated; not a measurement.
{"title": "On β-ZrF₄(100) with one added ZrF₄ unit, one Zr atom takes 1 NMe₃", "sort": "ligand addition", "process": "A model of a step in thermal atomic layer etching. Materials and reagents are varied systematically, so this pair needn't be a known or workable etch.", "surface": "β-ZrF₄(100) with one added ZrF₄ unit. The reacting atom is the added Zr. As prepared it has 6 F as neighbours, of which 2 F are terminal. But the starting surface here is a rebuilt form that a search found, 0.06 eV below the prepared one in r²SCAN+rVV10, in which the Zr atom has 6 F as neighbours.", "notation": "Each energy is that of its equation's right side less the left, so it's negative where energy is released. What isn't in square brackets is a gas. NMe₃ is trimethylamine.", "series": [{"series": "On fluorides and fluorinated surfaces, a metal atom takes 1 NMe₃", "what_changes": "the surface", "here": "β-ZrF₄(100) with one added ZrF₄ unit"}, {"series": "On β-ZrF₄(100) with one added ZrF₄ unit, one Zr atom takes 1 of a neutral base", "what_changes": "the ligand", "here": "NMe₃"}, {"series": "On β-ZrF₄(100) with one added ZrF₄ unit, one Zr atom takes one NMe₃ after another", "what_changes": "their number", "here": 1}], "method": {"slab": "The slab was cut from the crystal, at r²SCAN+rVV10's lattice, as a stoichiometric and nonpolar one whose ending the learned potential PET-MAD chose. Both its sides were relaxed in r²SCAN+rVV10 before its lowest atoms were held. One formula unit was then put on top, in the lowest place that the potential found, as a model of a rough surface. A search with that potential then led to a lower form of its top, which DFT confirmed and relaxed. For this record DFT relaxed all but the 54 held atoms of the slab's 165 (Zr₃₃F₁₃₂), in a periodic cell of 12.59 by 12.59 Å at 75° (1.54 nm²) that is 35 Å high.", "dft": "Plane-wave PAW DFT in our DFT code, with a cutoff of 570 eV (around which the plane waves fade out), the Γ point alone, Gaussian smearing of 0.02 eV and a dipole correction. Each gas is one molecule in a box, at the same cutoff. Structures were converged on r²SCAN+rVV10's own forces, to 0.03 eV/Å unless a doubt says otherwise, by our optimiser, in which a learned potential only chooses the next point. Each energy is then a single point with a search for lower electronic states, magnetic ones included. The values in HSE06-D3(BJ), rev-vdW-DF2, RPBE and ωB97M-V are such single points on r²SCAN+rVV10's structures, and not those methods' own minima or saddles. RPBE has no dispersion term, so can put a state that dispersion binds, as it does a large adsorbed molecule, far too high.", "search": "Each changed surface was searched with the potential PET-MAD-S 1.6, learned from r²SCAN without spin, with D3(BJ) added, in 144 to 480 relaxations from random starts, short hot dynamics, ligands placed anew and hops of anions. Only forms in which every ligand is whole and bonded to the reacting atom, and no other metal atom has moved by over 1.6 Å, were counted. Those counts include a deeper search, from new starts and with more moves of anions, for the surface without its Zr atom and 4 F. The vacancy was also searched without the limit on moves, which gained 0.1 eV at most. More starts were then made from these states' forms and their relatives' (with other ligands, or more or fewer, on this slab or a like one), and most were first relaxed and ranked with a second learned potential. Such a start led DFT to the given form of [the starting surface]. This record's counts and times leave out that ranking, and the starts that weren't kept. Molecules' shapes and spins were searched with the learned potential OrbMol-v2. DFT relaxed the lowest one or few of each, and its own lowest is given. A lower form may exist.", "crystal": "The bulk crystal is ZrF₄ in the space group C2/c, relaxed in r²SCAN+rVV10, with a 3×3×4 mesh of k-points."}, "known_errors": ["This sort of step hasn't been checked against measurements on surfaces.", "A search with twice the effort and another seed led DFT to a form of one of the changed surfaces over 0.1 eV lower in 11 of 46 repeated cases (by up to 1.33 eV). Those repeats were made without any deeper search. On halides, slabs with 1.5 to 2.1 times the atoms changed 12 cases' energies by 0.076 eV on average (2.1% of their mean size), and by at most 0.22. VASP, on the same structures and where it found the same total moments, changed 26 cases' energies by 0.035 eV on average (1.3% of their mean size), and by at most 0.18. A finer k-mesh changed 24 cases' energies by 0.007 eV on average (0.2% of their mean size), and by at most 0.08.", "With two or more ligands on the atom, one search alone can miss a far lower form. ", "Molecules and crystals passed our check of the changes between like cases, against measured or tabulated enthalpies, which include the vibrations that these energies lack. r²SCAN+rVV10's mean errors, with their shares of the enthalpies' mean size, were 0.17 eV (5%) for 19 sublimations of halides, 0.10 eV (9%) for 13 gaseous dimers and adducts, 0.31 eV (33%) for 9 gas reactions that each exchange two to four F for Cl (half of it from InF₃ alone) and 0.33 eV (35%) for 4 reactions that form gaseous acetylacetonates. In the first two groups its values mostly lie above the enthalpies. On r²SCAN+rVV10's structures the four shares were 4, 8, 50 and 52% in HSE06-D3(BJ); 11, 10, 39 and 46% in rev-vdW-DF2; 43, 42, 41 and 53% in RPBE; 4, 5, 35 and 24% in ωB97M-V.", "Energies are electronic ones, extrapolated to no smearing, with no zero-point, thermal or entropy terms and no spin–orbit coupling. They hold for this slab and coverage, and the slab's size wasn't varied for this case.", "These are differences between minima. No barrier was calculated, nor any decomposition of the ligands, and each gas is the one written molecule, though some would condense or form larger ones."], "values": [{"quantity": "energy to take up the last ligand", "definition": "[the starting surface] + NMe₃ → [the surface with 1 NMe₃ on its Zr atom]", "eV": {"r²SCAN+rVV10": -1.51, "HSE06-D3(BJ)": -1.55, "rev-vdW-DF2": -1.48, "RPBE": -1.21, "ωB97M-V": -1.47}, "agreement": "The 4 methods with dispersion agree on the sign, and span 0.08 eV, or 5% of r²SCAN+rVV10's value. RPBE, without dispersion, has the same sign as r²SCAN+rVV10."}, {"quantity": "energy for the atom to leave with its ligands", "definition": "[the surface with 1 NMe₃ on its Zr atom] → [the surface without its Zr atom and 4 F] + ZrF₄(NMe₃)", "eV": {"r²SCAN+rVV10": 2.38, "HSE06-D3(BJ)": 1.97, "rev-vdW-DF2": 1.64, "RPBE": -0.23, "ωB97M-V": 2.37}, "agreement": "The 4 methods with dispersion agree on the sign, and span 0.74 eV, or 31% of r²SCAN+rVV10's value. RPBE, without dispersion, has the opposite sign to r²SCAN+rVV10."}, {"quantity": "energy for the atom to leave as its plain halide", "definition": "[the starting surface] → [the surface without its Zr atom and 4 F] + ZrF₄", "eV": {"r²SCAN+rVV10": 2.1, "HSE06-D3(BJ)": 1.54, "rev-vdW-DF2": 1.21, "RPBE": -0.87, "ωB97M-V": 2.12}, "agreement": "The 4 methods with dispersion agree on the sign, and span 0.91 eV, or 43% of r²SCAN+rVV10's value. RPBE, without dispersion, has the opposite sign to r²SCAN+rVV10."}, {"quantity": "energy of the whole removal from this site", "definition": "[the starting surface] + NMe₃ → [the surface without its Zr atom and 4 F] + ZrF₄(NMe₃)", "eV": {"r²SCAN+rVV10": 0.87, "HSE06-D3(BJ)": 0.43, "rev-vdW-DF2": 0.16, "RPBE": -1.45, "ωB97M-V": 0.89}, "agreement": "The 4 methods with dispersion agree on the sign, and span 0.73 eV, or 84% of r²SCAN+rVV10's value. RPBE, without dispersion, has the opposite sign to r²SCAN+rVV10."}, {"quantity": "energy of the whole removal from the bulk crystal", "definition": "[one Zr atom's share of the bulk crystal] + NMe₃ → ZrF₄(NMe₃)", "eV": {"r²SCAN+rVV10": 1.36, "HSE06-D3(BJ)": 1.17, "rev-vdW-DF2": 0.83, "RPBE": -0.2, "ωB97M-V": 1.4}, "agreement": "The 4 methods with dispersion agree on the sign, and span 0.57 eV, or 42% of r²SCAN+rVV10's value. RPBE, without dispersion, has the opposite sign to r²SCAN+rVV10."}], "notes": ["HSE06-D3(BJ), rev-vdW-DF2 and above all RPBE put the prepared surface below the rebuilt one, which shifts their values wherever only one side is rebuilt."], "states": {"about": "All of these are r²SCAN+rVV10's, unless a key names another method. An atom's number is its place in the cell, and a bonded neighbour is any atom within about 1.3 times the sum of the covalent radii. A slab's gap and edges are those of the whole thin slab at its k-points, surface states and underside included, so they aren't the material's own. Where a molecule has no bound empty level, its LUMO is a state of its box. The dipole is the whole cell's, and is positive where its positive end is on top. Numbers differ from state to state. Positions are those of the reacting atom, its ligands and their bonded neighbours, or of the atoms around a vacancy, with the vacuum along +z.", "each": [{"state": "the starting surface", "formula": "Zr₃₃F₁₃₂", "other_starts_relaxed_by_dft_lie_higher_by_eV": [0.06], "bonded_neighbours_Å": {"Zr161": "F164 1.88, F146 2.00, F165 2.04, F162 2.07, F141 2.07, F163 2.08"}, "bonds_that_tie_it_to_the_surface_Å": {"Zr161": [2.0, 2.04, 2.07, 2.07, 2.08]}, "bader_charges_e": {"Zr161": 2.88}, "gap_eV": {"r²SCAN+rVV10": 5.35, "HSE06-D3(BJ)": 6.89}, "band_edges_from_the_vacuum_eV": {"r²SCAN+rVV10": {"highest_filled": -10.2, "lowest_empty": -4.84}, "HSE06-D3(BJ)": {"highest_filled": -11.37, "lowest_empty": -4.48}}, "dipole_e_Å": 0.36, "positions_Å": "F141 9.02 8.54 17.37; F146 10.94 7.50 18.76; Zr161 9.47 8.69 19.39; F162 7.69 9.72 19.18; F163 10.50 10.39 18.79; F164 9.75 8.88 21.24; F165 8.31 7.00 19.41"}, {"state": "the surface with 1 NMe₃ on its Zr atom", "formula": "Zr₃₃C₃H₉NF₁₃₂", "other_starts_relaxed_by_dft_lie_higher_by_eV": [0.04, 0.06, 0.06], "bonded_neighbours_Å": {"Zr161": "F164 1.90, F162 1.91, F146 2.13, F165 2.15, F141 2.20, F163 2.30, N166 2.36"}, "bonds_that_tie_it_to_the_surface_Å": {"Zr161": [2.13, 2.15, 2.2, 2.3]}, "ligands'_bonds_to_metal_atoms_Å": ["NMe₃: N166–Zr161 2.36"], "rise_from_its_starting_place_Å": 0.5, "bader_charges_e": {"Zr161": 2.81, "N166": -1.09, "sum over the ligands": 0.18}, "gap_eV": {"r²SCAN+rVV10": 3.67, "HSE06-D3(BJ)": 4.76}, "band_edges_from_the_vacuum_eV": {"r²SCAN+rVV10": {"highest_filled": -7.81, "lowest_empty": -4.14}, "HSE06-D3(BJ)": {"highest_filled": -8.55, "lowest_empty": -3.79}}, "dipole_e_Å": 0.96, "positions_Å": "F141 8.11 9.54 18.49; F146 10.61 7.71 18.33; Zr161 9.59 8.73 19.89; F162 8.77 10.07 20.97; F163 10.63 10.49 18.82; F164 11.30 8.72 20.72; F165 8.32 7.11 19.26; N166 9.16 7.44 21.82; C167 9.80 6.11 21.65; C168 7.71 7.28 22.07; C169 9.76 8.10 23.00; H170 9.32 5.58 20.83; H171 9.69 5.53 22.56; H172 10.86 6.24 21.43; H173 7.55 6.77 23.02; H174 7.26 6.70 21.27; H175 7.25 8.27 22.11; H176 9.55 7.50 23.90; H177 9.32 9.09 23.12; H178 10.83 8.20 22.87"}, {"state": "NMe₃", "formula": "C₃H₉N", "bader_charges_e": {"N1": -1.03}}, {"state": "the surface without its Zr atom and 4 F", "formula": "Zr₃₂F₁₂₈", "other_starts_relaxed_by_dft_lie_higher_by_eV": [0.28], "bonded_neighbours_Å": {"F141": "Zr21 1.88", "F160": "Zr23 1.87", "Zr21": "F141 1.88, F142 1.91, F114 2.12, F111 2.14, F127 2.17, F110 2.21, F128 2.25", "Zr30": "F147 1.87, F128 2.02, F117 2.04, F134 2.04, F139 2.05, F109 2.12", "Zr26": "F148 1.87, F118 2.07, F122 2.08, F120 2.08, F125 2.10, F126 2.15, F121 2.20", "Zr22": "8 F at 2.07 to 2.14"}, "gap_eV": {"r²SCAN+rVV10": 5.56, "HSE06-D3(BJ)": 7.06}, "dipole_e_Å": 0.02, "positions_Å": "Zr21 5.99 9.62 17.95; Zr22 8.85 8.41 15.14; Zr26 12.36 7.21 17.04; Zr30 7.30 5.73 17.91; F141 6.92 10.15 19.50; F160 11.33 11.30 18.92"}, {"state": "ZrF₄(NMe₃)", "formula": "ZrC₃H₉NF₄", "bonded_neighbours_Å": {"Zr1": "F3 1.92, F5 1.92, F2 1.92, F4 1.92, N6 2.45"}, "bader_charges_e": {"Zr1": 2.75, "F2": -0.71, "F3": -0.71, "F4": -0.71, "F5": -0.71, "N6": -1.1}, "homo_lumo_gap_eV": {"r²SCAN+rVV10": 6.0, "HSE06-D3(BJ)": 7.18}, "positions_Å": "Zr1 9.66 8.24 7.39; F2 8.22 9.27 6.63; F3 10.98 8.48 6.02; F4 9.49 6.33 7.34; F5 10.59 9.01 8.88; N6 7.96 7.94 9.13; C7 6.78 7.29 8.55; C8 7.59 9.25 9.68; C9 8.51 7.10 10.20; H10 6.00 7.14 9.31; H11 6.38 7.92 7.75; H12 7.06 6.32 8.14; H13 6.83 9.14 10.46; H14 8.47 9.73 10.10; H15 7.19 9.88 8.88; H16 7.77 6.95 11.00; H17 9.40 7.58 10.62; H18 8.79 6.13 9.79"}, {"state": "ZrF₄", "formula": "ZrF₄", "bonded_neighbours_Å": {"Zr1": "F5 1.90, F3 1.90, F2 1.90, F4 1.90"}, "bader_charges_e": {"Zr1": 2.75, "F5": -0.69}}]}, "run_times": ["r²SCAN+rVV10 relaxation in our DFT code, with the learned potential PET-MAD choosing the steps, 10 runs (160 to 178 atoms): 61 to 392 s each on 16 vCPUs (AMD EPYC, AMD EPYC 9755, Intel Xeon).", "r²SCAN+rVV10 single point in our DFT code, with a search for lower electronic states, 10 runs (160 to 178 atoms): 142 to 399 s each on 16 vCPUs (AMD EPYC, AMD EPYC 9755, Intel Xeon, Intel Xeon 6975P-C).", "search for low forms with the learned potential PET-MAD and D3(BJ), 5 runs (160 to 178 atoms): 2,462 to 4,687 s each on 16 vCPUs (AMD EPYC, Intel Xeon).", "search for low forms with the learned potential PET-MAD and D3(BJ) (165 atoms): 3,458 s on 32 vCPUs (AMD EPYC).", "rev-vdW-DF2 single point in our DFT code, with a search for lower electronic states, 4 runs (160 to 178 atoms): 96 to 187 s each on 16 vCPUs (AMD EPYC, AMD EPYC 9755, Intel Xeon).", "RPBE single point in our DFT code, with a search for lower electronic states, 4 runs (160 to 178 atoms): 77 to 146 s each on 16 vCPUs (AMD EPYC, AMD EPYC 9755).", "HSE06-D3(BJ) single point in our DFT code, with a search for lower electronic states (165 atoms): 23 s on one H100.", "ωB97M-V single point in our DFT code, with a search for lower electronic states, 2 runs (165 to 178 atoms): 79 to 87 s each on one H100.", "HSE06-D3(BJ) single point in our DFT code, with a search for lower electronic states (178 atoms): 785 s on 16 vCPUs (Intel Xeon).", "a run of our DFT code that needed more memory (178 atoms): 1,691 s on 16 vCPUs (Intel Xeon 6975P-C).", "search for a molecule's low forms with the learned potential OrbMol-v2, 3 runs (5 to 18 atoms): 13 to 56 s each on 8 vCPUs (AMD EPYC, Intel Xeon).", "r²SCAN+rVV10 relaxation of a molecule in our DFT code, with the learned potential OrbMol-v2 choosing the steps, 3 runs (5 to 18 atoms): 17 to 39 s each on 16 vCPUs (AMD EPYC).", "r²SCAN+rVV10 single point of a molecule in our DFT code, with a search for lower electronic states, 2 runs (5 to 13 atoms): 40 to 44 s each on 8 vCPUs (AMD EPYC).", "rev-vdW-DF2 single point of a molecule in our DFT code, with a search for lower electronic states, 2 runs (5 to 13 atoms): 20 to 22 s each on 8 vCPUs (AMD EPYC).", "RPBE single point of a molecule in our DFT code, with a search for lower electronic states, 2 runs (5 to 13 atoms): 11 to 12 s each on 8 vCPUs (AMD EPYC).", "HSE06-D3(BJ) single point of a molecule in our DFT code, with a search for lower electronic states (13 atoms): 30 s on 8 vCPUs (AMD EPYC).", "ωB97M-V single point of a molecule in our DFT code, with a search for lower electronic states (13 atoms): 89 s on 8 vCPUs (AMD EPYC).", "HSE06-D3(BJ) single point in our DFT code, with a search for lower electronic states, 2 runs (160 atoms): 21 to 22 s each on one H200.", "ωB97M-V single point in our DFT code, with a search for lower electronic states, 2 runs (160 atoms): 59 to 61 s each on one H200.", "r²SCAN+rVV10 single point of a molecule in our DFT code, with a search for lower electronic states (18 atoms): 72 s on 16 vCPUs (Intel Xeon).", "rev-vdW-DF2 single point of a molecule in our DFT code, with a search for lower electronic states (18 atoms): 56 s on 16 vCPUs (Intel Xeon).", "RPBE single point of a molecule in our DFT code, with a search for lower electronic states (18 atoms): 20 s on 16 vCPUs (AMD EPYC 9755).", "HSE06-D3(BJ) single point of a molecule in our DFT code, with a search for lower electronic states (18 atoms): 12 s on one H100.", "ωB97M-V single point of a molecule in our DFT code, with a search for lower electronic states (18 atoms): 18 s on one H100.", "HSE06-D3(BJ) single point of a molecule in our DFT code, with a search for lower electronic states (5 atoms): 12 s on one H200.", "ωB97M-V single point of a molecule in our DFT code, with a search for lower electronic states (5 atoms): 14 s on one H200.", "r²SCAN+rVV10 single point of the bulk crystal in our DFT code, with a search for lower electronic states (30 atoms): 18 s on 16 vCPUs (AMD EPYC).", "rev-vdW-DF2 single point of the bulk crystal in our DFT code, with a search for lower electronic states (30 atoms): 11 s on 16 vCPUs (AMD EPYC).", "RPBE single point of the bulk crystal in our DFT code, with a search for lower electronic states (30 atoms): 10 s on 16 vCPUs (AMD EPYC).", "HSE06-D3(BJ) single point of the bulk crystal in our DFT code, with a search for lower electronic states (30 atoms): 23 s on one H200.", "ωB97M-V single point of the bulk crystal in our DFT code, with a search for lower electronic states (30 atoms): 36 s on one H200."]}